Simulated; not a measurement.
{"title": "The residual resistivity of Mo (bcc) with B between the sites, 6.0 for each 100 of all its sites", "composition, at.%": {"Mo": 94.3, "B": 5.7}, "the perfect crystal": "Mo (bcc), Im-3m (229)", "series": ["The residual resistivity of Mo (bcc) with B between the sites", "The residual resistivity of Mo (bcc) with defects, about 6 for each 100 of all the crystal's sites", "The residual resistivity of conductors with B between the sites, about 6 for each 100 of all the crystal's sites"], "method": "The Kubo–Greenwood formula, summed by our own script on the levels and velocities of plane-wave PAW DFT in VASP 6.6.1, in r²SCAN, PBEsol and LDA, all on structures that PBEsol relaxed at 520 eV on 2×2×2 k-points. Each method has one self-consistent run on each cell, on 8 other inequivalent k-points, at 400 eV, with a Gaussian smearing of 0.1 eV and the PBE PAW datasets B and Mo. The runs have no spin, and no moments were tried. A periodic cell conducts perfectly by itself, so each one's conductivity, as a mean over directions, was summed with an added scattering rate η of 0.1 to 0.5 eV (a Lorentzian's half width), and fitted to 1/(ρ + aη) + cη. The result is the cells' mean ρ, and the extrapolation is our own. The atoms are at rest, so it leaves out phonons, as well as grain boundaries, surfaces, spin–orbit coupling and localisation beyond the cell.", "structures found by": "Three supercells of different shapes each had 200 Mo sites. In each, 12 B atoms were put at random, but at least 2.45 Å apart, on images of one place. That place is the lowest that the learned potential PET-MAD found for a lone one, by relaxing it from 3 holes and points between neighbours. Each cell was shaken and relaxed on PET-MAD, and PBEsol then relaxed its atoms and its cell. The disorder is frozen in, and wasn't annealed. We didn't calculate whether the crystal would hold so much, or would hold it in this form, so a real film may instead have other defects, clusters or a second phase.", "our tests": "We compared about 680 of our results with about 3 defects for each 100 sites, in PBEsol, with the dilute limit by another method and program, which they needn't match exactly. In hosts with ample carriers, about 530 defects with no spin gave a median of 0.99 times that limit, with four fifths between 0.78 and 1.22 times, and all between 0.3 and 2.5. Another 70 weak scatterers, whose limit is under 5 µΩ·cm, gave 0.8 to 2.3 times, and 34 that were run with spin 0.2 to 1.9. In semimetals and other hosts with few carriers, 46 gave 0.1 to 3.3 times. That leaves out the cases that we call unresolved and ten whose guests lay in another place, and no larger amount was compared. The functionals share these errors, so their spread is no bound on them.", "lab check": "This method narrowly passed its lab check on crystals. r²SCAN (or PBEsol, for three with moments) was off by a factor of 1.32 on average, where our limit for passing is 1.35, against the measured residual resistivities of 21 crystals with 2 to 26% of vacancies or solutes. It gave 0.6 to 1.3 times the measured value, but 3.5 times for one nitride whose perfect crystal is unstable. It put in the right order all ten pairs that differ only in amount, and whose measured values differ by over 20%. None had interstitials or exchanged atoms, and none was of NiAl, TiN, Ru, Mo, Rh or Ir.", "results": {"r²SCAN": {"the residual resistivity, in µΩ·cm": 32.3, "the same from each cell alone, µΩ·cm": [34.2, 29.2, 33.5], "the same from η of 0.2 to 0.6 eV, µΩ·cm": 33.4, "the same for the perfect crystal, which should give zero, µΩ·cm": 0.1, "states at the Fermi level, per eV and atom": 0.61, "the perfect crystal's states there": 0.52}, "PBEsol": {"the residual resistivity, in µΩ·cm": 30.9, "the same from each cell alone, µΩ·cm": [31.5, 28.8, 32.4], "the same from η of 0.2 to 0.6 eV, µΩ·cm": 31.9, "the same for the perfect crystal, which should give zero, µΩ·cm": 0.1, "states at the Fermi level, per eV and atom": 0.67, "the perfect crystal's states there": 0.57}, "LDA": {"the residual resistivity, in µΩ·cm": 30.5, "the same from each cell alone, µΩ·cm": [30.7, 28.8, 32.0], "the same from η of 0.2 to 0.6 eV, µΩ·cm": 31.5, "the same for the perfect crystal, which should give zero, µΩ·cm": 0.1, "states at the Fermi level, per eV and atom": 0.67, "the perfect crystal's states there": 0.57}}, "the methods' range, as % of their mean": 6, "the resistivity over the number of defects for each 100 of all the sites, µΩ·cm": {"r²SCAN": 5.4, "PBEsol": 5.1, "LDA": 5.1}, "each element's rough share of the states at the Fermi level within the atoms' spheres, in r²SCAN, %": {"Mo": 99, "B": 1}, "the relaxed cells, in PBEsol": {"density, g/cm³": 10.2, "the perfect crystal's density, g/cm³": 10.5, "swelling over the perfect crystal with as many sites, % by volume (unsure by 0.5 points or more)": 3.8, "a guest's mean number of host atoms within 1.25 times its distance from the second nearest": {"Mo": 6.0}, "the largest principal strain of any cell against the perfect crystal, at equal volumes, % (unsure by up to 2 points)": 0.5, "rms move of the atoms from their sites, Å": 0.17, "shortest and typical distance from an atom of the first element to the nearest of the second, Å": {"B–B": [2.83, 3.88], "B–Mo": [1.97, 2.0], "Mo–Mo": [2.44, 2.64]}}, "the first cell": {"vectors, Å": [[-3.167, -6.317, -12.675], [3.157, -12.605, 6.326], [-14.23, -1.58, 4.748]], "atoms, Å": [["B", -4.72, -11.06, -0.01], ["B", -3.16, -7.91, -11.14], ["B", -3.17, -7.85, 3.24], ["B", -14.2, -11.04, -3.25], ["B", -6.34, -14.2, 7.93], ["B", -7.85, -4.74, 3.17], ["B", -11.06, -6.35, 0.0], ["B", -12.71, -4.72, -1.68], ["B", -1.63, -12.58, -1.59], ["B", 0.1, -9.3, -1.51], ["B", -1.64, -7.87, -6.36], ["B", -11.09, -15.8, -4.73], ["Mo", -9.41, -18.97, -3.17], ["Mo", -7.9, -17.37, -4.71], ["Mo", -6.35, -15.77, -6.3], ["Mo", -6.3, -18.87, -3.13], ["Mo", -4.78, -17.33, -4.75], ["Mo", -3.18, -15.75, -6.32], ["Mo", -1.57, -14.16, -7.91], ["Mo", -1.63, -17.35, -4.78], ["Mo", -14.22, -14.19, -4.77], ["Mo", -12.62, -12.73, -6.44], ["Mo", -14.25, -17.34, -1.59], ["Mo", -12.65, -15.76, -3.18], ["Mo", -11.05, -13.8, -4.71], ["Mo", -9.4, -12.61, -6.3], ["Mo", -7.91, -10.99, -7.83], ["Mo", -6.37, -9.4, -9.44], ["Mo", -5.15, -7.87, -11.12], ["Mo", -12.64, -18.9, -0.06], ["Mo", -11.08, -17.34, -1.61], ["Mo", -9.52, -15.77, -3.18], ["Mo", -7.91, -14.19, -4.75], ["Mo", -6.3, -12.59, -6.34], ["Mo", -4.69, -11.0, -7.91], ["Mo", -3.2, -9.47, -9.6], ["Mo", -7.92, -17.32, -1.56], ["Mo", -6.37, -15.76, -3.17], ["Mo", -4.77, -14.2, -4.78], ["Mo", -3.16, -12.61, -6.34], ["Mo", -1.54, -11.03, -7.97], ["Mo", -4.79, -17.33, -1.59], ["Mo", -3.24, -15.81, -3.22], ["Mo", -1.59, -14.23, -4.78], ["Mo", -0.02, -15.82, -3.25], ["Mo", -15.39, -9.38, -6.53], ["Mo", -14.18, -7.84, -8.04], ["Mo", -14.08, -11.12, -5.25], ["Mo", -12.52, -9.32, -6.37], ["Mo", -11.01, -7.85, -7.9], ["Mo", -14.24, -14.17, -1.57], ["Mo", -12.67, -12.57, -3.1], ["Mo", -11.04, -10.94, -4.66], ["Mo", -9.41, -9.41, -6.26], ["Mo", -7.9, -7.85, -7.9], ["Mo", -6.38, -6.26, -9.47], ["Mo", -12.66, -15.78, -0.04], ["Mo", -11.06, -14.18, -1.57], ["Mo", -9.45, -12.57, -3.1], ["Mo", -7.9, -11.03, -4.73], ["Mo", -6.29, -9.44, -6.34], ["Mo", -4.75, -7.91, -7.96], ["Mo", -3.21, -6.32, -9.61], ["Mo", -11.11, -17.31, 1.53], ["Mo", -9.52, -15.75, -0.02], ["Mo", -7.92, -14.19, -1.58], ["Mo", -6.35, -12.66, -3.22], ["Mo", -4.78, -11.06, -4.86], ["Mo", -3.14, -9.45, -6.36], ["Mo", -15.74, -9.54, -3.63], ["Mo", -7.91, -17.33, 1.58], ["Mo", -6.37, -15.75, -0.02], ["Mo", -4.78, -14.22, -1.62], ["Mo", -3.14, -12.68, -3.2], ["Mo", -1.66, -11.1, -4.76], ["Mo", -3.26, -15.8, -0.01], ["Mo", -1.63, -14.59, -1.62], ["Mo", -0.05, -12.6, -3.17], ["Mo", -0.13, -15.85, 0.01], ["Mo", -14.15, -7.8, -4.83], ["Mo", -12.63, -6.25, -6.36], ["Mo", -14.32, -10.94, -1.27], ["Mo", -12.65, -9.44, -3.2], ["Mo", -11.02, -7.84, -4.75], ["Mo", -9.49, -6.28, -6.33], ["Mo", -12.57, -12.67, -0.01], ["Mo", -11.05, -11.0, -1.54], ["Mo", -9.47, -9.46, -3.14], ["Mo", -7.89, -7.88, -4.77], ["Mo", -6.33, -6.32, -6.34], ["Mo", -4.8, -4.83, -7.95], ["Mo", -12.77, -15.73, 3.08], ["Mo", -11.1, -14.18, 1.56], ["Mo", -9.46, -12.62, 0.02], ["Mo", -7.89, -11.06, -1.58], ["Mo", -6.35, -9.45, -3.23], ["Mo", -4.76, -7.89, -4.77], ["Mo", -3.2, -6.34, -6.37], ["Mo", -9.55, -15.77, 3.13], ["Mo", -7.95, -14.19, 1.57], ["Mo", -6.31, -12.61, -0.01], ["Mo", -4.75, -11.04, -2.02], ["Mo", -3.2, -9.41, -3.21], ["Mo", -1.67, -7.75, -4.33], ["Mo", -6.32, -15.76, 3.12], ["Mo", -4.8, -14.22, 1.59], ["Mo", -3.2, -12.63, -0.03], ["Mo", -1.61, -10.58, -1.57], ["Mo", -14.14, -11.02, 1.24], ["Mo", -1.64, -14.25, 1.56], ["Mo", -0.09, -12.61, -0.01], ["Mo", 1.46, -14.18, 1.59], ["Mo", -15.89, -6.38, -3.28], ["Mo", -14.3, -7.92, -1.65], ["Mo", -12.67, -6.29, -3.2], ["Mo", -12.56, -9.34, -0.01], ["Mo", -11.03, -7.87, -1.6], ["Mo", -9.42, -6.36, -3.22], ["Mo", -7.93, -4.74, -4.79], ["Mo", -12.68, -12.57, 3.18], ["Mo", -11.04, -11.02, 1.58], ["Mo", -9.41, -9.49, 0.01], ["Mo", -7.8, -7.96, -1.65], ["Mo", -6.31, -6.33, -3.2], ["Mo", -4.81, -4.76, -4.77], ["Mo", -11.18, -14.21, 4.71], ["Mo", -9.55, -12.63, 3.16], ["Mo", -7.93, -11.06, 1.62], ["Mo", -6.28, -9.52, 0.03], ["Mo", -4.7, -7.9, -1.57], ["Mo", -3.24, -6.24, -3.1], ["Mo", -1.74, -4.75, -4.71], ["Mo", -9.63, -15.82, 6.24], ["Mo", -7.97, -14.25, 4.72], ["Mo", -6.42, -12.68, 3.23], ["Mo", -4.86, -11.14, 1.99], ["Mo", -3.21, -9.47, 0.1], ["Mo", -1.53, -7.8, -1.43], ["Mo", -4.74, -14.21, 4.73], ["Mo", -3.17, -12.76, 3.17], ["Mo", -1.61, -11.11, 1.64], ["Mo", 0.0, -9.43, 0.49], ["Mo", -1.58, -14.2, 4.72], ["Mo", -0.05, -12.62, 3.16], ["Mo", 1.57, -11.06, 1.65], ["Mo", -14.74, -4.73, -1.7], ["Mo", -14.21, -7.85, 1.65], ["Mo", -13.06, -6.22, -0.12], ["Mo", -10.71, -4.83, -1.53], ["Mo", -12.6, -9.42, 3.21], ["Mo", -10.99, -7.87, 1.56], ["Mo", -9.03, -6.45, -0.06], ["Mo", -7.8, -4.74, -1.74], ["Mo", -6.33, -3.2, -3.22], ["Mo", -11.09, -11.04, 4.77], ["Mo", -9.47, -9.48, 3.19], ["Mo", -7.81, -7.96, 1.63], ["Mo", -6.16, -6.38, -0.05], ["Mo", -4.72, -4.75, -1.62], ["Mo", -3.2, -3.15, -3.18], ["Mo", -11.21, -14.2, 7.92], ["Mo", -9.6, -12.66, 6.25], ["Mo", -7.95, -11.08, 4.78], ["Mo", -6.36, -9.45, 3.27], ["Mo", -4.71, -7.88, 1.67], ["Mo", -3.13, -6.29, 0.05], ["Mo", -1.59, -4.73, -1.58], ["Mo", -8.35, -14.31, 7.86], ["Mo", -6.31, -12.69, 6.32], ["Mo", -4.79, -11.08, 4.89], ["Mo", -3.13, -9.86, 3.29], ["Mo", -1.61, -7.79, 1.7], ["Mo", 0.03, -6.28, 0.05], ["Mo", -3.13, -12.58, 6.3], ["Mo", -1.56, -11.08, 4.8], ["Mo", 0.01, -9.46, 3.3], ["Mo", -0.04, -12.55, 6.28], ["Mo", 1.55, -11.01, 4.76], ["Mo", -14.32, -4.71, 1.61], ["Mo", -12.63, -6.31, 3.1], ["Mo", -11.06, -4.78, 1.49], ["Mo", -9.49, -3.1, -0.01], ["Mo", -12.59, -9.42, 6.41], ["Mo", -11.04, -7.9, 4.71], ["Mo", -9.38, -6.31, 3.12], ["Mo", -7.79, -4.69, 1.16], ["Mo", -6.24, -3.15, -0.14], ["Mo", -11.09, -11.05, 7.94], ["Mo", -9.46, -9.51, 6.36], ["Mo", -7.87, -7.89, 4.79], ["Mo", -6.29, -6.28, 3.16], ["Mo", -4.75, -4.67, 1.53], ["Mo", -3.18, -3.18, -0.06], ["Mo", -1.63, -1.58, -1.59], ["Mo", -9.58, -12.63, 9.53], ["Mo", -7.92, -11.48, 7.91], ["Mo", -6.35, -9.49, 6.4], ["Mo", -4.71, -7.89, 4.78], ["Mo", -3.17, -5.87, 3.18], ["Mo", -1.56, -4.66, 1.53], ["Mo", 0.02, -3.14, -0.02], ["Mo", -1.59, -7.86, 4.77], ["Mo", 0.02, -6.27, 3.19], ["Mo", -12.7, -3.21, 3.15], ["Mo", -12.63, -6.34, 6.24], ["Mo", -11.02, -4.79, 4.55], ["Mo", -9.4, -3.18, 3.12], ["Mo", -7.48, -1.58, 1.57], ["Mo", -11.03, -11.03, -7.51], ["Mo", -6.28, -3.18, 3.24], ["Mo", -4.74, -1.55, 1.58], ["Mo", 3.11, -12.61, 6.32]]}, "run_times": ["relaxations with the learned potential PET-MAD, and not DFT, 5 runs (55 to 212 atoms): 24 to 41 s each on 4 vCPUs (AMD EPYC).", "PBEsol relaxation, in VASP, 8 runs (200 to 212 atoms): 499 to 5,349 s each on 32 vCPUs (AMD EPYC, Intel Xeon).", "r²SCAN single point with optical matrix elements, in VASP, 6 runs (200 to 212 atoms): 2,000 to 2,939 s each on 32 vCPUs (AMD EPYC, Intel Xeon).", "PBEsol single point with optical matrix elements, in VASP, 6 runs (200 to 212 atoms): 1,331 to 5,323 s each on 32 vCPUs (AMD EPYC).", "LDA single point with optical matrix elements, in VASP, 6 runs (200 to 212 atoms): 1,107 to 3,772 s each on 32 vCPUs (AMD EPYC)."]}